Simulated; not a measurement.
{"formula": "Ba6Sb2AsS", "space_group": "P2_1/c", "property": "band gap", "method": {"name": "HSE06, without phonons or spin–orbit coupling", "program": "dft", "known_error": "In our tests HSE06 left no gap in two magnets that are measured to have one of about 1 eV or more."}, "notes": ["The calculation keeps the crystal's symmetry, so it could miss a gap that needs orbitals or charges to order, or atoms to pair."], "caution": "The crystal's structure or ground state is in some doubt; see the notes after the results.", "structure": {"cell": {"a": 7.916, "b": 9.064, "c": 14.056, "beta": 123.92}, "sites": [["Ba", "4e", 0.1198, 0.0499, 0.2525], ["Ba", "4e", 0.2417, 0.6896, 0.0635], ["Ba", "4e", 0.3924, 0.1887, 0.0661], ["Sb", "4e", 0.2943, 0.0978, 0.7485], ["As", "2a", 0, 0, 0], ["S", "2d", 0.5, 0, 0.5]], "relaxed_in": "r²SCAN+rVV10", "starting_structure": "a calculated one from the Alexandria database"}, "values": {"band_gap_eV": 0.0}, "ground_state": {"method": "r²SCAN+rVV10", "program": "dft", "energy_above_hull_meV_per_atom": 80, "band_gap_eV": 0.0, "band_gap_with_spin_orbit_eV": 0.0, "magnetic_order": "ferromagnetic"}, "notes_on_the_results": {"notes": ["It isn't counted as a half-metal in HSE06: the minority spin has a gap of 1.50 eV, but the Fermi level lies at or beyond its upper edge.", "The remaining notes are on the crystal's structure and ground state.", "DFT often gives a metal weak moments that the real one lacks, so this one's may not be real."]}, "run_times": {"this_property": ["HSE06 single point with band energies (20 atoms, 12 k-points, bands at 13 k-points, spin-polarised): 2.6 min on 32 vCPUs (Intel Xeon)."]}}